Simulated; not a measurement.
{"formula": "ZrV5Mo6", "space_group": "Immm", "property": "electric field gradients and quadrupole couplings", "method": {"name": "r²SCAN", "program": "dft", "known_error": "In our tests on 74 crystals, 83 quadrupole couplings of various elements lay typically 10% from the measured ones, and within 25% four times in five, though small ones can be far off."}, "caution": "Some of these results are doubtful; see the notes after them.", "values": {"sites": null}, "structure": {"cell": {"a": 4.393, "b": 6.217, "c": 13.128}, "sites": [["Zr", "2a", 0, 0, 0], ["V", "2d", 0.5, 0, 0.5], ["V", "4i", 0, 0, 0.333], ["V", "4j", 0.5, 0, 0.1703], ["Mo", "4h", 0, 0.2388, 0.5], ["Mo", "8l", 0, 0.2556, 0.1712]], "relaxed_in": "r²SCAN", "starting_structure": "a guess, made by putting other elements into a known structure and scaling its cell"}, "ground_state": {"method": "r²SCAN", "program": "dft", "energy_above_hull_meV_per_atom": 91, "magnetic_order": "none"}, "notes_on_the_results": {"notes": ["The gradients are for atoms at rest. Vzz is the tensor's principal value of largest size, in 10²¹ V/m², and η its asymmetry. C_Q is the size of eQVzz/h, for ⁵¹V, which has spin 7/2 and Q = −52 mb (Stone, IAEA, INDC(NDS)-0833, 2021). A site's number counts its element's sites in the structure's order. None is given as a value, since a gradient at V didn't settle.", "At V1, Vzz = −0.61 along a and η = 0.46, so ⁵¹V has C_Q = 0.768 MHz and its highest NQR line at 0.161 MHz. A coarser mesh of k-points changes it by 10%.", "The gradient at V2 didn't settle, since its Vzz of about +0.23 changes by 0.07 on a coarser mesh of k-points.", "At V3, Vzz = +0.171 along a and η = 0.80, so ⁵¹V has C_Q = 0.215 MHz and its highest NQR line at 0.043 MHz. A coarser mesh of k-points changes it by 9%.", "By Löwdin's projections, V1's d orbitals hold 3.88 electrons, and dxy + dx²−y² − (dxz + dyz)/2 − dz² is −0.01, with z along the axis of Vzz; V3's d orbitals hold 3.88 electrons, and dxy + dx²−y² − (dxz + dyz)/2 − dz² is +0.01, with z along the axis of Vzz. These counts move charge from anions to cations, so they compare only between sites with like neighbours, and to about 0.03 electron. A positive imbalance makes Vzz more positive, but uneven p orbitals, which aren't counted, often outweigh it.", "Vzz at other sites: Zr −2.19, Mo1 +3.68 (with η = 0.99, so of unsure sign), Mo2 +4.15.", "At another element's site that isn't called unsure, a coarser mesh of k-points may change the gradient by up to a quarter, or by 0.04 × 10²¹ V/m² where it is small."]}, "run_times": {"this_property": ["r²SCAN single point with electric field gradients (12 atoms, 1,080 k-points): 20 s on 16 vCPUs (AMD EPYC).", "r²SCAN single point with electric field gradients (12 atoms, 480 k-points): 37 s on 4 vCPUs (Intel Xeon).", "r²SCAN single point (12 atoms, 480 k-points): 55 s on 4 vCPUs (Intel Xeon).", "Together these used 11 vCPU-minutes."]}}